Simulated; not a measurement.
{"formula": "Hg3CdS4", "space_group": "I-42m", "property": "Seebeck coefficient against doping and temperature", "of": {"carriers": "electrons"}, "method": {"name": "Boltzmann equation at a constant relaxation time, on HSE06's bands with spin–orbit coupling, as our own script fitted them to its levels and r²SCAN's", "program": "The DFT code and BoltzTraP2 26.3.1", "known_error": "In our tests on 16 doped crystals with gaps under 1 eV in r²SCAN, it missed 66 measured coefficients by 20 μV/K in the median, and nine in ten by under 70."}, "notes": ["BoltzTraP2 interpolated the bands from 194 k-points that symmetry leaves distinct, and misses further points near the edges by about 2 meV.", "Each mass is that of one parabolic band with as many electrons and the same conductivity or Seebeck coefficient. Those are of the electrons alone, and count the undoped crystal's own among them.", "The values without an axis are for grains of all orientations side by side.", "While one sign of carrier conducts, the coefficient depends on how the relaxation time changes with energy, and not on its length. The second set of values has scattering in proportion to the density of states, which in doped crystals missed measurements by more, nearly always falling short, and sometimes had the wrong sign.", "The highest power factor is sought among the dopings of 10¹⁷ to 10²¹ per cm³ that give the coefficient the carriers' own sign, and leave the Fermi level within 0.5 eV of the gap.", "Doping only moves the Fermi level in the static crystal's bands, which is crude at 10²¹ per cm³. Phonon drag and polarons are left out, and whether the crystal can be so doped or so heated isn't calculated.", "The remaining notes are on the crystal's structure and ground state.", "The ground state's two gaps alone don't show whether spin–orbit coupling has inverted the bands."], "caution": "Some of these results are doubtful; see the notes after them.", "values": {"net_doping_per_cm3": [1e+18, 1e+19, 1e+20, 1e+21], "seebeck_coefficient_microvolt_per_K": {"300 K": [-190, -62, null, null], "600 K": [-281, -118, null, null], "900 K": [-332, -164, null, null]}, "seebeck_coefficient_with_scattering_by_density_of_states_microvolt_per_K": {"300 K": [-138, -27, null, null], "600 K": [-218, -63, null, null], "900 K": [-268, -98, null, null]}, "seebeck_coefficient_by_axis_microvolt_per_K": {"a": {"300 K": [-190, -62, null, null], "600 K": [-281, -118, null, null], "900 K": [-332, -164, null, null]}, "c": {"300 K": [-190, -62, null, null], "600 K": [-281, -118, null, null], "900 K": [-332, -164, null, null]}}, "conductivity_over_relaxation_time_1e18_per_ohm_m_s": {"300 K": [0.29, 2.4, null, null], "600 K": [0.26, 2.2, null, null], "900 K": [0.24, 2.1, null, null]}, "conductivity_over_relaxation_time_by_axis_1e18_per_ohm_m_s": {"a": {"300 K": [0.29, 2.4, null, null], "600 K": [0.26, 2.2, null, null], "900 K": [0.24, 2.1, null, null]}, "c": {"300 K": [0.29, 2.3, null, null], "600 K": [0.26, 2.2, null, null], "900 K": [0.24, 2.1, null, null]}}, "undoped_seebeck_coefficient_microvolt_per_K": {"600 K": -485, "900 K": -302}, "undoped_seebeck_coefficient_with_scattering_by_density_of_states_microvolt_per_K": {"600 K": -644, "900 K": -414}, "undoped_seebeck_coefficient_by_axis_microvolt_per_K": {"a": {"600 K": -484, "900 K": -301}, "c": {"600 K": -486, "900 K": -303}}, "undoped_conductivity_over_relaxation_time_1e18_per_ohm_m_s": {"600 K": 0.0019, "900 K": 0.048}, "undoped_conductivity_over_relaxation_time_by_axis_1e18_per_ohm_m_s": {"a": {"600 K": 0.0019, "900 K": 0.048}, "c": {"600 K": 0.0019, "900 K": 0.048}}, "undoped_carriers_of_each_sign_per_cm3": {"600 K": 6400000000000000.0, "900 K": 1.8e+17}, "fermi_level_above_the_conduction_band_bottom_eV": {"300 K": [0.02, 0.17, null, null], "600 K": [-0.03, 0.15, null, null], "900 K": [-0.1, 0.11, null, null]}, "conductivity_mass_in_electron_masses": {"300 K": [0.098, 0.12, null, null], "600 K": [0.11, 0.13, null, null], "900 K": [0.12, 0.14, null, null]}, "seebeck_mass_in_electron_masses": {"300 K": [0.088, 0.098, null, null], "600 K": [0.094, 0.1, null, null], "900 K": [0.1, 0.11, null, null]}, "highest_power_factor_over_relaxation_time_1e10_W_per_m_K2_s": {"300 K": 1.1, "600 K": 3.1, "900 K": 5.7}, "doping_at_that_power_factor_per_cm3": {"300 K": 2e+18, "600 K": 8e+18, "900 K": 2e+19}, "seebeck_coefficient_at_that_power_factor_microvolt_per_K": {"300 K": -132, "600 K": -131, "900 K": -129}, "gap_of_these_bands_eV": 0.82}, "structure": {"cell": {"a": 5.883, "c": 11.767}, "sites": [["Hg", "2a", 0, 0, 0], ["Hg", "4d", 0, 0.5, 0.25], ["Cd", "2b", 0, 0, 0.5], ["S", "8i", 0.2484, 0.2484, 0.3758]], "relaxed_in": "r²SCAN+rVV10", "starting_structure": "a calculated one from the Alexandria database"}, "ground_state": {"method": "r²SCAN+rVV10", "program": "dft", "energy_above_hull_meV_per_atom": 35, "magnetic_order": "none"}, "notes_on_the_results": {"notes": ["The bands are r²SCAN's, corrected by a fit to HSE06's own levels at 46 k-points. Near the edges the fit misses a point that is left out of it by about 3 meV, on average.", "The bands have a gap of 0.82 eV, against a gap of 0.18 eV in r²SCAN with spin–orbit coupling. HSE06 was made self-consistent on a thin k-mesh, which can widen a narrow gap by about 0.05 eV.", "Within 0.3 eV of their bottom, the conduction bands have minima at Γ (one valley).", "The undoped values hang on the gap, and the coefficient above all on the assumption that electrons and holes have the same relaxation time. At 600 K they hold only for a perfect crystal, since a real one's defects can outnumber so few carriers. At 300 K the gap is too wide for the sums to give them.", "A null Seebeck coefficient at one doping is where the Fermi level would lie over 0.5 eV beyond the gap, which wasn't calculated.", "The remaining notes are on the crystal's structure and ground state.", "In r²SCAN+rVV10, a gap as narrow as this crystal's is often half the real one, or less."]}, "run_times": {"this_property": ["r²SCAN single point, 2 runs (8 atoms): 7 s (200 k-points) and 10 s (75 k-points) on 4 vCPUs.", "r²SCAN single point with band energies, 2 runs (8 atoms, 147 k-points): 7 s (bands at 3 k-points) and 22 s (bands at 70 k-points) on 4 vCPUs (Intel Xeon).", "r²SCAN+SOC single point with band energies, 7 runs (8 atoms, 5×5×5 k-mesh): from 10 s (bands at 12 k-points) to 26 s (bands at 78 k-points) on 16 vCPUs (AMD EPYC), summing to 2.1 min.", "Gaussian-process model of a hybrid's correction to the bands, 3 runs: 1 to 2 s each on 4 vCPUs (AMD EPYC), summing to 4 s.", "HSE06+SOC single point with band energies, 2 runs (8 atoms, 16 k-points, light settings): 2.6 min (bands at 18 k-points) and 3.3 min (bands at 23 k-points) on 16 vCPUs (AMD EPYC).", "BoltzTraP2, band interpolation and Boltzmann transport (8 atoms, 12 bands, 194 irreducible k-points): 8 s on 4 vCPUs (AMD EPYC).", "BoltzTraP2, band interpolation and search for valleys (8 atoms, 12 bands, 194 irreducible k-points): 9 s on 4 vCPUs (AMD EPYC).", "Together these used 2.2 vCPU-hours."]}}